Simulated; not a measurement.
{"formula": "Li2BeSiO4", "space_group": "Pc", "property": "spin–orbit splittings at the band edges", "method": {"name": "r²SCAN with spin–orbit coupling", "program": "dft", "known_error": "In our tests on 11 semiconductors with no atom heavier than tellurium, r²SCAN's split-off energies were typically 5% under the measured ones (in Carrier and Wei, arXiv:cond-mat/0403409), while its gaps are usually too narrow, and its spin splittings have had only one test against measurement (Sakano et al., arXiv:1205.3005)."}, "notes": ["The bands, and so the gap, were made self-consistent with spin–orbit coupling, with no atom moved.", "Coordinates of k are in the reciprocal axes of the conventional cell.", "The remaining notes are on the crystal's structure and ground state.", "The gap in r²SCAN is typically 20 to 30% too narrow, by our tests."], "values": {"r²SCAN_gap_without_the_coupling_eV": 6.92, "r²SCAN_gap_with_the_coupling_eV": 6.92, "valence_top_at": "zone-boundary point k = (0.5, 0, −1)", "conduction_bottom_at": "Γ", "valence_spin_splitting_meV": 0, "valence_spin_splitting_coefficient_α_eV_Å": "under 0.05", "conduction_spin_splitting_meV": 0, "conduction_spin_splitting_coefficient_α_eV_Å": "under 0.05"}, "structure": {"cell": {"a": 4.691, "b": 4.933, "c": 7.675, "beta": 127.68}, "sites": [["Li", "2a", 0, 0.1649, 0], ["Li", "2a", 0.2525, 0.3243, 0.7523], ["Be", "2a", 0.5118, 0.1792, 0.5012], ["Si", "2a", 0.7609, 0.3209, 0.2501], ["O", "2a", 0.1371, 0.3006, 0.2805], ["O", "2a", 0.4536, 0.1423, 0.0341], ["O", "2a", 0.6398, 0.361, 0.7197], ["O", "2a", 0.8272, 0.1995, 0.4697]], "relaxed_in": "r²SCAN", "starting_structure": "a calculated one from the Materials Project"}, "ground_state": {"method": "r²SCAN", "program": "dft", "energy_above_hull_meV_per_atom": 0, "magnetic_order": "none"}, "notes_on_the_results": {"notes": ["Without the coupling, neither edge is a threefold level that lies clear of the other bands, so no split-off energy is given.", "Spins at the valence edge: the band's two branches lie within 1 meV of each other. Near the zone-boundary point k = (0.5, 0, −1) they have no splitting that is linear in k, or one with a coefficient under 0.05 eV Å. The fit gives about 0.005, which is too small to be resolved here.", "Spins at the conduction edge: the band's two branches lie within 1 meV of each other. Near Γ they have no splitting that is linear in k, or one with a coefficient under 0.05 eV Å."]}, "run_times": {"this_property": ["r²SCAN+SOC single point with band energies (16 atoms, 72 k-points, with a search for the band edges over many further k-points): 25 s on 16 vCPUs (AMD EPYC)."]}}